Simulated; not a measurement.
{"formula": "Ca2PdAs", "space_group": "P2_1/m", "property": "electric field gradients and quadrupole couplings", "method": {"name": "r²SCAN", "program": "dft", "known_error": "In our tests on 74 crystals, 83 quadrupole couplings of various elements lay typically 10% from the measured ones, and within 25% four times in five, though small ones can be far off."}, "notes": ["The gradients are for atoms at rest. Vzz is the tensor's principal value of largest size. A coupling is the size of eQVzz/h, for the isotope's tabulated quadrupole moment Q (Stone, IAEA, INDC(NDS)-0833, 2021). A site's number counts its element's sites in the structure's order."], "caution": "Some of these results are doubtful; see the notes after them.", "structure": {"cell": {"a": 5.732, "b": 4.429, "c": 7.997, "beta": 109.26}, "sites": [["Ca", "2e", 0.2014, 0.25, 0.422], ["Ca", "2e", 0.7111, 0.25, 0.933], ["Pd", "2e", 0.1616, 0.25, 0.7834], ["As", "2e", 0.6475, 0.25, 0.2942]], "relaxed_in": "r²SCAN", "starting_structure": "a calculated one from the Alexandria database"}, "values": {"sites": {"Ca1": {"Vzz_1e21_V_per_m2": -0.74, "asymmetry": 0.1, "isotope": "43Ca", "quadrupole_coupling_size_MHz": 0.73, "highest_NQR_line_MHz": 0.156}, "Ca2": {"Vzz_1e21_V_per_m2": -0.96, "asymmetry": 0.3, "isotope": "43Ca", "quadrupole_coupling_size_MHz": 0.948, "highest_NQR_line_MHz": 0.201}, "Pd": {"Vzz_1e21_V_per_m2": null}, "As": {"Vzz_1e21_V_per_m2": -5.41, "asymmetry": 0.1, "Vzz_axis": "at 89° to its shortest bond (to Pd)", "isotope": "75As", "quadrupole_coupling_size_MHz": 40.7, "highest_NQR_line_MHz": 20.4}}}, "ground_state": {"method": "r²SCAN", "program": "dft", "energy_above_hull_meV_per_atom": 136, "magnetic_order": "none"}, "notes_on_the_results": {"notes": ["In 10²¹ V/m², Vzz comes out as +14.7 (asymmetry 0.82) at Pd. That isn't given as a value, since it's what is left of large parts that cancel, on which our codes have disagreed.", "By Löwdin's projections, As's p orbital along the axis of Vzz holds 1.44 electrons, and the two across it 1.36 each on average. These counts move charge from anions to cations, so they compare only between sites with like neighbours, and to about 0.03 electron. In our tests an imbalance of under 0.2 electron followed the gradient poorly.", "At Ca1 and Ca2, a coarser mesh of k-points may change the gradient by up to a quarter, or by 0.04 × 10²¹ V/m² where it is small.", "Where the asymmetry is near 1, Vzz's sign and axis say little."]}, "run_times": {"this_property": ["r²SCAN single point with electric field gradients, 2 runs (8 atoms): 15 s (972 k-points) and 19 s (2,100 k-points) on 16 vCPUs (AMD EPYC).", "r²SCAN single point (8 atoms, 480 k-points): 13 s on 16 vCPUs (AMD EPYC).", "Together these used 13 vCPU-minutes."]}}